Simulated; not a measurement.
{"formula": "NdGaO3", "space_group": "Pnma", "property": "relaxed structure and ground state", "method": {"name": "PBEsol", "program": "our DFT code", "in_general": "The crystal is relaxed with density functional theory in our DFT code, a plane-wave PAW code, using PBEsol, a GGA functional, with spin. DFT starts from a learned potential's guess (PET-MAD or PET-OMat) where that lies near the starting structure, and from the starting structure too where the guess goes far. A few collinear magnetic orders are tried wherever a moment survives, and the relaxation keeps the starting symmetry unless such an order lowers it. All this is at 0 K, for perfectly ordered crystals, without zero-point energy, spin–orbit coupling, a Hubbard U or long-range dispersion forces.", "caveats": ["Holding 4f in the core can leave false steps in formation energy against La and Lu, which keep it in the valence. We haven't measured them in PBEsol. A frozen 4f shell overstates the lanthanides' contraction. In our r²SCAN tests against measured cells, insulators' volumes were typically 2% too large with Pr or Nd and 1 to 2% too small with Dy to Tm, against 0.5% too large with Y, La or Lu.", "Our PAW files hold the 4f electrons of Nd in the core, as those of a trivalent ion, so its 4f moments and levels are left out unless a method treats that shell by name."]}, "notes": ["Nd is calculated as trivalent, with its 4f electrons held in the core, so their moment and levels are left out. Its PAW file is pslibrary's, regenerated by Quantum ESPRESSO 7.5's atomic code with an added f projector that was set by agreement with VASP.", "Holding 4f in the core can leave false steps in formation energy against La and Lu, which keep it in the valence. We haven't measured them in PBEsol. A frozen 4f shell overstates the lanthanides' contraction. In our r²SCAN tests against measured cells, insulators' volumes were typically 2% too large with Pr or Nd and 1 to 2% too small with Dy to Tm, against 0.5% too large with Y, La or Lu."], "structure": {"cell": {"a": 5.53, "b": 7.703, "c": 5.411}, "sites": [["Nd", "4c", 0.0497, 0.25, 0.4876], ["Ga", "4a", 0, 0, 0], ["O", "4c", 0.4804, 0.25, 0.5839], ["O", "8d", 0.2089, 0.545, 0.7099]], "relaxed_in": "PBEsol", "starting_structure": "a measured one from the Crystallography Open Database", "before_relaxation": {"space_group": "Pnma", "cell": {"a": 5.495, "b": 7.687, "c": 5.418}, "sites": [["Nd", "4c", 0.0427, 0.25, 0.4909], ["Ga", "4a", 0, 0, 0], ["O", "4c", 0.4819, 0.25, 0.5803], ["O", "8d", 0.2092, 0.5426, 0.7098]]}}, "values": {"volume_Å3_per_atom": 11.52, "density_g_per_cm3": 7.55, "formation_energy_eV_per_atom": -2.724, "band_gap_eV": 3.79, "least_direct_gap_eV": 3.91, "magnetic_order_without_4f_moments": "none"}, "measured": ["Measured at an unlisted temperature: a = 5.495 Å, b = 7.687 Å and c = 5.418 Å (Vasylechko et al., Journal of Alloys and Compounds 297, 46, 2000; COD 1522094). The relaxed volume is 0.7% larger. In the measured cell, the relaxed fractional coordinates put every atom within 0.05 Å of its measured place."], "notes_on_the_results": {"notes": ["Relaxed NdGaO₃: space group Pnma, 20 atoms in the primitive cell, 11.52 Å³ per atom, 7.55 g/cm³", "Neighbours: Nd has 8 O at 2.35 to 2.72 Å [2 more O at 3.12 to 3.19 Å]. Ga has 6 O (4 at 1.98 and 2 at 2.00 Å) [GaO₆ octahedron]. O1 has 2 Ga at 1.98 Å (153° apart) and 2 Nd at 2.35 and 2.44 Å. O2 has 2 Ga at 1.98 and 2.00 Å (153° apart) and 3 Nd (1 at 2.38, 1 at 2.56 and 1 at 2.72 Å). The shortest Nd–Ga distance is 3.15 Å, Nd–Nd 3.78 Å and Ga–Ga 3.85 Å.", "Formation energy: −2.724 eV per atom, from double hcp Nd (space group P6_3/mmc), α-Ga (space group Cmce) and O₂ molecules.", "Magnetism: no moments survive from a start with parallel spins. Nd's 4f moment is left out, since its 4f electrons are held in the core.", "Band gap (PBEsol): 3.79 eV, indirect, from the zone-boundary point k = (0.5, 0, 0.5) to Γ. The least direct gap is 3.91 eV, at Γ. Here k is in the reciprocal axes of the conventional cell."]}, "run_times": {"this_calculation": ["The learned potential PET-OMat, first guess at the structure, which DFT may not use (20 atoms): 8 s on 4 vCPUs (AMD EPYC).", "Our DFT code, PBEsol single point, 2 runs (20 atoms): 10 s (180 k-points) and 21 s (36 k-points, spin-polarised) on 4 vCPUs (AMD EPYC).", "Our DFT code, PBEsol relaxation (20 atoms, 36 k-points, 5 steps): 36 s on 4 vCPUs (Intel Xeon).", "Our DFT code, PBEsol single point with band energies, 2 runs (20 atoms, 36 k-points): 13 s (bands at 72 k-points) and 13 s (bands at 15 k-points) on 4 vCPUs.", "Together these used 6.7 vCPU-minutes."]}}